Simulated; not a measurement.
{"subject": "2H-WS₂ with Ge on 2.08% of the S sites (7.7×10²⁰ cm⁻³)", "series": ["Dopants on 2.08% of the S sites of 2H-WS₂ (7.7×10²⁰ cm⁻³)", "Ge on S in 2H-WS₂"], "host": {"name": "2H-WS₂", "space_group": "P6_3/mmc", "conventional_vectors_ang": {"a": [3.17, 0.0, 0.0], "b": [-1.585, 2.746, 0.0], "c": [0.0, 0.0, 12.494]}, "about": "Its lattice was relaxed beforehand in our DFT code, with r²SCAN+rVV10. It's the bulk layered crystal, and not a monolayer. Where the cell has several layers, only one holds a dopant.", "conduction_edge_at": "0.53 of the way from Γ to K", "valence_edge_at": "Γ"}, "cell": {"about": "One neutral dopant in a periodic cell with the undoped lattice, so the dopants form an ordered array, all of them substitutional, with no pairs, clusters or compensating defects. It doesn't show whether so much can be dissolved, or how much of it would be active in a real sample. In particular, one neutral dopant can't form a negative DX centre by taking another's electron.", "formula": "W24S47Ge", "nearest_dopants_apart_ang": 11.0, "vectors_ang": [[0.0, -10.983, 0.0], [-9.511, -5.491, 0.0], [0.0, 0.0, -12.494]]}, "structure": {"method": "r²SCAN+rVV10 in VASP 6.6.1 (our patched build), on a k-mesh of 3×3×3, through Γ, with our own optimiser. PBEsol first relaxed 6 starts with no symmetry in a cell of 72 atoms: the dopant on its site, with its neighbours moved out or in, with a bond broken in either of two ways, and shaken. r²SCAN+rVV10 then relaxed the lowest few there, each with the symmetry that it nearly had, and the best once more with no symmetry and a bond stretched. A form with less symmetry is taken only if it's lower by about 0.03 eV. In r²SCAN+rVV10, a dopant whose valence differs from the replaced atom's began with a moment, and unless one is given lost it, or was lower without it. A hybrid's own relaxation, which wasn't run, might trap a carrier that this leaves free.", "site": "S site, beside 3 W", "point_group": "3m", "keeps_the_site's_symmetry": true, "dopant's_move_ang": 0.46, "bonds_ang": ["W 2.749", "W 2.749", "W 2.749"], "moment_bohr_magnetons": 1.93, "the_replaced_atom's_bonds_ang": ["W 2.409", "W 2.409", "W 2.409"], "atoms_near_the_dopant_ang": ["Ge 0.000 0.000 0.000", "W 0.000 1.806 2.072", "W -1.564 -0.903 2.072", "W 1.564 -0.903 2.072", "S -1.568 -2.712 0.475", "S 3.133 -0.002 0.475", "S 1.568 -2.712 0.475", "S -1.565 2.714 0.475", "S -3.133 -0.002 0.475", "S 1.565 2.714 0.475", "S 0.000 1.832 -2.675", "S -1.587 -0.916 -2.675", "S 1.587 -0.916 -2.675", "S 0.000 0.000 3.635", "W 3.156 1.822 2.036", "W 0.000 -3.644 2.036", "W -3.156 1.822 2.036"], "other_forms": [{"energy_over_it_eV": 0.01, "site": "S site, beside 3 W", "point_group": "3m", "keeps_the_site's_symmetry": true, "dopant's_move_ang": 0.14, "bonds_ang": ["W 2.500", "W 2.500", "W 2.500"]}], "notes": ["Another site or form lies close, and the other methods might prefer it."]}, "lattice_strain": {"method": "r²SCAN+rVV10 in VASP 6.6.1 (our patched build): the doped cell's stress, less the undoped cell's and corrected for the plane waves' cutoff and the forces left on its atoms, over the host's stiffness. This is the strain that would free the cell, to first order, averaged over the dopant's orientations. It includes the free carriers' own effect. The bands below are at the undoped lattice, and the gap's further change is the undoped host's under this strain, in r²SCAN+rVV10.", "known_error": "Against measured lattices, for 17 dopants in Si, Ge, diamond, GaAs, GaSb and two oxides, the median error in the strain over the dopants' density was 0.25 Å³, or 9%, with every sign right, which passed our check. In those oxides, Nb's in SrTiO₃ was 1% too large, and Sn's in In₂O₃ 37% too small. It has no layered host.", "mean_linear_strain_percent": 0.107, "by_axis_percent": {"across c": -0.094, "along c": 0.509}, "linear_strain_over_the_dopants'_density_ang3": 1.4, "gap's_further_change_eV": 0.028}, "bands": {"method": "Each method is a self-consistent run in VASP 6.6.1 (our patched build) on the structure above, with a Gaussian smearing of 0.08 eV and no spin–orbit coupling. Our own script unfolds its orbitals by projecting them on the host's Bloch states. A doped cell's band edge is where most of the weight of the host's edge state has gone, so the dopant's own states may lie in the gap beyond it. Where the dopant splits degenerate states, an edge or valley is the mean of those that fold onto one k-point of the cell. Changes are from the same cell with no dopant, and an edge's own shift is against the mean potential at the cores of the host's atoms beyond the dopant's neighbours. A share on an atom is that of the weight within all the atoms' spheres. Carriers count as free where over half of their orbital (or 35%, if that gives a whole number of them) lies on the host's few states nearest the edge, or nearly all on its nearest dozen, and the edge itself holds some. Two filled orbitals that share one such state evenly count as one. The plane waves reach 430 eV, with the PAW files Ge_d_GW, S_GW and W_sv. Levels are from the doped cell's valence edge, and their ranges are over the k-points that were run. The dopant's own are the states with over a quarter of their weight on it, within the energies that were looked at.", "known_error": "Which of a dopant's carriers are bound, and its own levels, weren't checked against measurements, and one dopant in a cell can't be a mixture of charge states. Mo on 6.25% of In₂O₃'s In sites has no free electrons here in HSE06, though measured Mo-doped films have 2 to 5×10²⁰ cm⁻³. In our tests on F in ZnO and Al in Si, a cutoff of 620 eV with finer grids moved the meta-GGAs' change of gap, Fermi level and mass by at most 1%. For Al in 54 atoms of Si, a finer k-mesh moved HSE06's by 3%, 1% and under 1%. The array's shape matters. For 147 dopants in two shapes of cell, scaled to one concentration, r²SCAN's change of gap differed by a median of 0.012 eV (28% of it), and for one in ten by over 0.04 eV, or more than its own size.", "r²SCAN, a meta-GGA": {"k_mesh": "3×3×3, through Γ", "spin": "It was started with a moment, and the array's moments are all parallel. An edge's level is the two spins' mean.", "outcome": "The dopant mixes so strongly with the host's valence band that its holes are neither clearly free nor clearly bound, so they are given no number, Fermi level or mass.", "moment_bohr_magnetons": {"cell": 1.94, "in_the_dopant's_sphere": 0.27, "in_its_neighbours'": 0.73}, "undoped_gap_eV": 1.149, "gap_change_eV": -0.053, "conduction_edge": {"shift_eV": 0.013, "weight_kept_percent": 98, "on_the_dopant_percent": 1.1, "minority_spin_over_majority_eV": 0.029}, "valence_edge": {"shift_eV": 0.066, "weight_kept_percent": 93, "on_the_dopant_percent": 3.1, "minority_spin_over_majority_eV": 0.058}, "gap_between_the_cell's_filled_and_empty_bands_at_the_k_points_run_eV": -0.03, "next_valleys": [{"band": "conduction", "at": "0.25 of the way from K to H", "from_the_edge_when_undoped_eV": 0.169, "change_eV": 0.029}], "valence_band_at_the_level_that_one_hole_for_each_dopant_would_reach": {"slope_over_the_undoped_band's": 0.85, "at_each_pair_of_k_points": [0.85, 0.86], "with_only_the_seven_nearest_put_down_to_the_array": 0.83, "with_the_array's_own_slowing": 0.8, "weight_kept_percent": 73, "on_the_dopant_percent": 8.1, "mostly_in_its_shell": "p", "on_the_replaced_atom_when_undoped_percent": 0.7}, "notes": ["The cell's own gap is negative, as its filled and empty bands overlap."]}, "TASK, a meta-GGA made for band gaps": {"k_mesh": "3×3×3, through Γ", "spin": "It was started with a moment, and the array's moments are all parallel. An edge's level is the two spins' mean.", "outcome": "It gives no free carriers.", "moment_bohr_magnetons": {"cell": 1.99, "in_the_dopant's_sphere": 0.3, "in_its_neighbours'": 0.89}, "undoped_gap_eV": 1.373, "gap_change_eV": -0.06, "conduction_edge": {"shift_eV": 0.01, "weight_kept_percent": 98, "on_the_dopant_percent": 0.8, "minority_spin_over_majority_eV": 0.04}, "valence_edge": {"shift_eV": 0.07, "weight_kept_percent": 92, "on_the_dopant_percent": 3.1, "minority_spin_over_majority_eV": 0.079}, "gap_between_the_cell's_filled_and_empty_bands_at_the_k_points_run_eV": 0.06, "next_valleys": [{"band": "conduction", "at": "0.25 of the way from K to H", "from_the_edge_when_undoped_eV": 0.023, "change_eV": 0.033}], "valence_band_at_the_level_that_one_hole_for_each_dopant_would_reach": {"slope_over_the_undoped_band's": 0.87, "at_each_pair_of_k_points": [0.87, 0.87], "with_only_the_seven_nearest_put_down_to_the_array": 0.85, "with_the_array's_own_slowing": 0.82, "weight_kept_percent": 75, "on_the_dopant_percent": 7.7, "mostly_in_its_shell": "p", "on_the_replaced_atom_when_undoped_percent": 0.7}, "impurity_bands_in_the_gap": [{"spin": "minority", "mean_eV": 0.15, "range_eV": [0.1, 0.25], "filled_percent": 2, "on_the_dopant_percent": 16, "on_its_neighbours_percent": 43, "can_hold_electrons": 2}], "energies_looked_at_eV": [-1.2, 2.3], "notes": ["The cell's own gap is narrower than that between these edges, since other states lie between them."]}, "LAK, a meta-GGA made for gaps and bonding": {"k_mesh": "3×3×3, through Γ", "spin": "It was started with a moment, and the array's moments are all parallel. An edge's level is the two spins' mean.", "outcome": "It gives no free carriers.", "moment_bohr_magnetons": {"cell": 2.0, "in_the_dopant's_sphere": 0.28, "in_its_neighbours'": 0.9}, "undoped_gap_eV": 1.193, "gap_change_eV": -0.054, "conduction_edge": {"shift_eV": 0.013, "weight_kept_percent": 98, "on_the_dopant_percent": 1.1, "minority_spin_over_majority_eV": 0.036}, "valence_edge": {"shift_eV": 0.067, "weight_kept_percent": 92, "on_the_dopant_percent": 3.2, "minority_spin_over_majority_eV": 0.08}, "gap_between_the_cell's_filled_and_empty_bands_at_the_k_points_run_eV": 0.117, "next_valleys": [{"band": "conduction", "at": "0.25 of the way from K to H", "from_the_edge_when_undoped_eV": 0.164, "change_eV": 0.027}], "valence_band_at_the_level_that_one_hole_for_each_dopant_would_reach": {"slope_over_the_undoped_band's": 0.9, "at_each_pair_of_k_points": [0.89, 0.9], "with_only_the_seven_nearest_put_down_to_the_array": 0.88, "with_the_array's_own_slowing": 0.85, "weight_kept_percent": 79, "on_the_dopant_percent": 7.5, "mostly_in_its_shell": "p", "on_the_replaced_atom_when_undoped_percent": 0.7}, "impurity_bands_in_the_gap": [{"spin": "minority", "mean_eV": 0.21, "range_eV": [0.16, 0.31], "filled_percent": 1, "on_the_dopant_percent": 16, "on_its_neighbours_percent": 43, "can_hold_electrons": 2}], "energies_looked_at_eV": [-1.0, 2.2], "notes": ["The cell's own gap is narrower than that between these edges, since other states lie between them."]}, "no_result": {"HSE06": "It wasn't run in this cell."}, "agreement": "The methods that give one agree on the number of free carriers. At the undoped lattice the gap narrows in r²SCAN, TASK and LAK."}, "run_times": ["PBEsol relaxation of a doped cell in VASP, 6 runs (72 atoms): 502 to 894 s each on 8 vCPUs (AMD EPYC, Intel Xeon).", "r²SCAN+rVV10 relaxation of a doped cell in VASP, 3 runs (72 atoms): 2,047 to 6,735 s each on 32 vCPUs (AMD EPYC).", "r²SCAN bands of the doped cell in VASP (72 atoms): 1,335 s on 32 vCPUs (AMD EPYC).", "r²SCAN bands of the undoped cell in VASP (72 atoms): 566 s on 32 vCPUs (Intel Xeon).", "TASK bands of the doped cell in VASP (72 atoms): 1,905 s on 32 vCPUs (AMD EPYC).", "TASK bands of the undoped cell in VASP (72 atoms): 921 s on 32 vCPUs (AMD EPYC).", "LAK bands of the doped cell in VASP (72 atoms): 1,398 s on 32 vCPUs (Intel Xeon).", "LAK bands of the undoped cell in VASP (72 atoms): 724 s on 32 vCPUs (Intel Xeon).", "r²SCAN+rVV10 stress of the doped cell in VASP (72 atoms): 1,722 s on 32 vCPUs (Intel Xeon).", "r²SCAN+rVV10 stress of the undoped cell in VASP (72 atoms): 695 s on 32 vCPUs (Intel Xeon)."]}